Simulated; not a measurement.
{"formula": "Ba(AsF6)2", "space_group": "P-1", "property": "band gap", "method": {"name": "HSE06, without phonons or spin–orbit coupling, but for the values that name the coupling", "program": "dft"}, "values": {"band_gap_eV": 8.02, "gap_type": "direct", "valence_top_at": "Γ", "conduction_bottom_at": "Γ", "least_direct_gap_eV": 8.02, "band_gap_with_spin_orbit_eV": 8.02}, "structure": {"cell": {"a": 4.813, "b": 4.819, "c": 8.67, "alpha": 101.64, "beta": 92.55, "gamma": 96.72}, "sites": [["Ba", "1a", 0, 0, 0], ["As", "2i", 0.3964, 0.3121, 0.7236], ["F", "2i", 0.1362, 0.4622, 0.8466], ["F", "2i", 0.178, 0.9894, 0.6974], ["F", "2i", 0.2463, 0.4035, 0.5648], ["F", "2i", 0.34, 0.8387, 0.3708], ["F", "2i", 0.3947, 0.3582, 0.2182], ["F", "2i", 0.4702, 0.7791, 0.0974]], "relaxed_in": "r²SCAN+rVV10", "starting_structure": "a calculated one from the Open Quantum Materials Database"}, "ground_state": {"method": "r²SCAN+rVV10", "program": "dft", "energy_above_hull_meV_per_atom": 0, "band_gap_eV": 6.39, "magnetic_order": "none"}, "notes_on_the_results": {"notes": ["Spin–orbit coupling doesn't change the gap in r²SCAN on this structure, and so is taken not to change HSE06's.", "The remaining notes are on the crystal's structure and ground state.", "The crystal's relaxation began in space group P1 with 15 atoms in the primitive cell, and ended within 0.03 Å of the higher symmetry of space group P-1."], "on_the_method": {"known_error": "In our tests on 19 halides to which it gave over 6 eV, HSE06 was 2 eV narrower than the measured gap on average."}}, "run_times": {"this_property": ["HSE06 single point with band energies (15 atoms, 32 k-points, bands at 5 k-points): 19 s on 16 vCPUs (AMD EPYC).", "r²SCAN single point (15 atoms, 48 k-points): 12 s on 4 vCPUs (AMD EPYC).", "r²SCAN single point (15 atoms, 216 k-points): 12 s on 16 vCPUs (AMD EPYC).", "r²SCAN single point with band energies (15 atoms, 48 k-points, bands at 174 k-points): 12 s on 16 vCPUs (AMD EPYC).", "r²SCAN single point with band energies (15 atoms, 48 k-points, bands at 7 k-points): 11 s on 4 vCPUs (AMD EPYC).", "r²SCAN+SOC single point with band energies (15 atoms, 48 k-points, with a search for the band edges over many further k-points): 13 s on 16 vCPUs (AMD EPYC).", "Together these used 16 vCPU-minutes.", "Of these, the runs added for a study of the band edges with spin–orbit coupling (methods run: r²SCAN, r²SCAN+SOC) used 11 vCPU-minutes.", "A calculation may also rest on runs that weren't added for it."]}}